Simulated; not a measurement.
{"formula": "KMoSbO6", "space_group": "Ima2", "property": "refractive index and optical absorption", "method": {"name": "r²SCAN by independent particles, moved to HSE06's gap, without excitons, local fields, phonons or spin–orbit coupling", "program": "dft", "known_error": "In our tests on 54 crystals with direct gaps over 1.2 eV, it missed the refractive index measured below the gap by 3% on average, while Abbe numbers were about a quarter too high, and absorption near the edge was often only half the measured."}, "notes": ["If p, d or f levels of Sb form a band edge, spin–orbit coupling mixes them, which can brighten a weak or forbidden transition, though not one that parity forbids, and can shrink the spread between polarisations.", "The onsets share the error of HSE06's gap. In our tests on 25 oxides of early transition metals to which it gave 2 to 4 eV, HSE06 missed the measured gap, mostly an edge of absorption, by 0.4 eV on average, and was usually too wide.", "Coordinates of k are in the reciprocal axes of the conventional cell.", "The remaining notes are on the crystal's structure and ground state.", "The gap in r²SCAN is typically 20 to 30% too narrow, by our tests."], "values": {"refractive_index_at_long_wavelengths": 1.95, "electronic_permittivity": 3.79, "refractive_index_at_589_nm": 2.01, "refractive_index_at_589_nm_by_polarisation": {"along a": 2.0, "along b": 2.04, "along c": 1.99}, "birefringence_at_long_wavelengths": 0.032, "birefringence_at_589_nm": 0.048, "abbe_number": 19, "onset_of_direct_absorption_at_1_per_μm_eV": 3.98, "onset_above_band_gap_eV": 0.06, "onset_of_direct_absorption_at_10_per_μm_eV": 4.16, "direct_absorption_at_589_nm_per_μm": 0, "efficiency_of_an_ideal_solar_cell_0.5_μm_thick_by_direct_absorption_percent": 0.0}, "structure": {"cell": {"a": 7.157, "b": 9.716, "c": 8.035}, "sites": [["K", "4b", 0.25, 0.1535, 0], ["Mo", "4b", 0.25, 0.7274, 0.1633], ["Sb", "4a", 0, 0, 0.3683], ["O", "4b", 0.25, 0.0826, 0.3622], ["O", "4b", 0.25, 0.6482, 0.3538], ["O", "8c", 0.065, 0.633, 0.0437], ["O", "8c", 0.0669, 0.6333, 0.6923]], "relaxed_in": "r²SCAN", "starting_structure": "a guess, made by putting other elements into another crystal's structure, and relaxing or resizing it with learned potentials"}, "ground_state": {"method": "r²SCAN", "program": "dft", "energy_above_hull_meV_per_atom": 0, "magnetic_order": "none"}, "notes_on_the_results": {"notes": ["Every transition is moved up by 1.03 eV, which makes the least direct gap 3.94 eV, as in HSE06. The band gap in HSE06 is 3.92 eV, and without phonons nothing is absorbed between the two.", "The transition across r²SCAN's least direct gap, at a point near k = (0.52, 0, 0), is weak: its Kane energy 2|p|²/m is 0.09 eV, as a mean over polarisations (0.00 along a, 0.00 along b and 0.26 along c). The first transition at that point whose mean Kane energy is 1 eV or more lies 1.95 eV higher.", "Some polarisation reaches 1 per μm at 3.95 eV, and at 4.07 eV all of them do, a spread of 0.12 eV. By axis, it is first reached at 4.07 eV along a, 4.06 eV along b and 3.95 eV along c.", "Up to 11 eV, the mean ε₂, smoothed by 0.1 eV, has peaks of 3.5 at 4.6 eV, 4.4 at 5.8 eV and 3.1 at 7.0 eV."]}, "run_times": {"this_property": ["HSE06 single point with band energies (18 atoms, 45 k-points, bands at 8 k-points): 89 s on 16 vCPUs (Intel Xeon).", "r²SCAN single point with independent-particle optics (18 atoms, 4×4×4 k-mesh, 143 bands, k·p interpolation between the k-points): 1.8 min on 4 vCPUs (Intel Xeon).", "r²SCAN single point with independent-particle optics (18 atoms, 4×4×4 k-mesh, 1 k-point for the optics, 40 empty bands): 59 s on 4 vCPUs (Intel Xeon).", "Together these used 35 vCPU-minutes."]}}